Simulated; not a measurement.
{"formula": "Rb2KAlP2", "space_group": "Ibam", "property": "orbital make-up of the electronic states", "method": {"name": "r²SCAN+rVV10, with Löwdin's projections of the states", "program": "our DFT code", "known_error": "In our tests on 61 crystals, our DFT code and VASP agreed within 0.05 eV on a centre and 1 point on a share nine times in ten, but another choice of orbitals often changes a share by 10 to 60% of itself, and typically moves a centre by 0.1 eV, or by 0.3 for an early metal's d and 0.7 for a metal's p."}, "notes": ["Our DFT code projects the states on free atoms' orbitals, made orthogonal by Löwdin's method, and our own script averages over energy, so counts and shares are approximate.", "A shell's centre is the mean energy of the middle 80% of its filled states, over all its element's atoms, and its marks are the means around their 10% and 90% points. Its count includes its share of the bonds, so a formally empty shell has one too.", "Energies are from the valence-band top, and states are counted down to −17 eV. A shell may have gaps between its marks, so its centre is a mean and needn't be a level. Weight in a distant band can pull a mark far out, and the centre too.", "The shares of the highest filled and the lowest empty state are means over any states that are degenerate with them. Those within 0.3 eV can differ, since a flatter band nearby can outweigh that state.", "These states are calculated without spin–orbit coupling, which would split Rb 4p.", "The remaining notes are on the crystal's structure and ground state.", "The gap in r²SCAN+rVV10 is typically 20 to 30% too narrow, by our tests."], "caution": "Some of these results are doubtful; see the notes after them.", "structure": {"cell": {"a": 7.476, "b": 14.751, "c": 6.467}, "sites": [["Rb", "8j", 0.2312, 0.3214, 0], ["K", "4a", 0, 0, 0.25], ["Al", "4b", 0.5, 0, 0.25], ["P", "8j", 0.1759, 0.5869, 0]], "relaxed_in": "r²SCAN+rVV10", "starting_structure": "a calculated one, made by putting other elements into a structure from the Materials Project or the Crystallography Open Database and relaxing it with the learned potential PET-OMat"}, "values": {"filled_shells": {"Rb 4p": {"electrons_per_atom": 6.0, "centre_eV": -12.21, "lower_mark_eV": -12.4, "upper_mark_eV": -12.0}, "K 3p": {"electrons_per_atom": 6.0, "centre_eV": -14.75, "lower_mark_eV": -15.1, "upper_mark_eV": -14.5}, "Al 3p": {"electrons_per_atom": 1.9, "centre_eV": null, "lower_mark_eV": null, "upper_mark_eV": -1.2}, "P 3p": {"electrons_per_atom": 4.5, "centre_eV": -1.44, "lower_mark_eV": -3.7, "upper_mark_eV": -0.4}}, "shares_within_0.3_eV_of_the_valence_band_top_percent": {"P 3p": 93, "the rest": 7}, "shares_within_0.3_eV_of_the_conduction_band_bottom_percent": {"P 3p": 8, "the rest": 92}, "shares_of_the_highest_filled_state_percent": {"P 3p": 94, "the rest": 6}, "shares_of_the_lowest_empty_state_percent": {"P 3p": 1, "the rest": 99}}, "ground_state": {"method": "r²SCAN+rVV10", "program": "our DFT code", "energy_above_hull_meV_per_atom": 0, "magnetic_order": "none"}, "notes_on_the_results": {"notes": ["Part of Al 3p lies far down, among the s bands, which pull its lower mark down to −10.0 eV, and can pull its centre too, which comes out at −4.57 eV, so neither is given as a value.", "The highest energy at which Rb 4p holds most of the states is −11.95 eV, and the next band begins 1.55 eV above that. The highest energy at which K 3p holds most of the states is −14.35 eV, and the next band begins 1.85 eV above that.", "The rest of the states lies in shells that aren't named, such as most elements' outer s, or in no orbital, as between the atoms. At the conduction-band bottom it is so large that the named shells are a poor description. Most metals' empty p shells aren't projected on, so their neighbours' counts and shares take in part of that weight."]}, "run_times": {"this_property": ["Our DFT code, r²SCAN+rVV10 single point with density of states (12 atoms, 5×5×5 k-mesh, 10×10×10 k-mesh for the density of states): 18 s on 16 vCPUs (AMD EPYC)."]}}